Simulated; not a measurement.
{"formula": "Pb2CdS3", "space_group": "Imm2", "property": "spin–orbit splittings at the band edges", "method": {"name": "r²SCAN with spin–orbit coupling", "program": "dft", "known_error": "In our tests on 11 semiconductors with no atom heavier than tellurium, r²SCAN's split-off energies were typically 5% under the measured ones (in Carrier and Wei, arXiv:cond-mat/0403409), while its gaps are usually too narrow, and its spin splittings have had only one test against measurement (Sakano et al., arXiv:1205.3005)."}, "notes": ["The bands, and so the gap, were made self-consistent with spin–orbit coupling, with no atom moved.", "Coordinates of k are in the reciprocal axes of the conventional cell."], "caution": "The crystal's structure or ground state is in some doubt; see the notes after the results.", "values": {"r²SCAN_gap_without_the_coupling_eV": 0.67, "r²SCAN_gap_with_the_coupling_eV": 0.61, "valence_top_at": "near k = (0, 0.5, 0.46)", "conduction_bottom_at": "Γ", "valence_spin_splitting_meV": 1, "conduction_spin_splitting_meV": 0, "conduction_spin_splitting_coefficient_α_eV_Å": 0.12}, "structure": {"cell": {"a": 4.152, "b": 17.095, "c": 4.176}, "sites": [["Pb", "4d", 0, 0.3382, 0], ["Cd", "2a", 0, 0, 0.0575], ["S", "2b", 0, 0.5, 0.972], ["S", "4d", 0, 0.1509, 0.9745]], "relaxed_in": "r²SCAN+rVV10", "starting_structure": "a calculated one from the Alexandria database"}, "ground_state": {"method": "r²SCAN+rVV10", "program": "dft", "energy_above_hull_meV_per_atom": 41, "magnetic_order": "none"}, "notes_on_the_results": {"notes": ["Without the coupling, neither edge is a threefold level that lies clear of the other bands, so no split-off energy is given.", "Spins at the valence edge: the band's two branches lie 1.4 meV apart. The edge lies 0.063 Å⁻¹ from the zone-boundary point k = (0, 0.5, 0.5), where time reversal makes them meet, and 6.8 meV higher than the band there. That is more than the splitting, so the edge has been moved by something else, and no linear coefficient describes it. Close to that point the band's branches part by 2αk, with α of 0.16 eV Å roughly across [0 1 3] and next to nothing along it, which doesn't count as the edge's.", "Spins at the conduction edge: the band's two branches lie within 1 meV of each other. Near Γ they part by 2αk, with a linear coefficient α of 0.12 eV Å along [0 1 0], 0.06 along [1 0 0], and next to nothing at right angles to both. The spins circle round the point at right angles to k, in Rashba's pattern. Their component along any one axis makes up at most 80% of their squared length, with each direction of k weighted by its splitting squared. Rashba's pattern makes up 90% of the spins' squared length, with the same weights.", "The remaining notes are on the crystal's structure and ground state.", "Spin–orbit coupling narrows the gap in r²SCAN+rVV10 little, if at all. In our tests on such compounds of Pb, Bi or Po, that gap was typically 20 to 30% narrower than HSE06's, which may itself be too wide."]}, "run_times": {"this_property": ["r²SCAN single point, 2 runs (6 atoms): 9 s (64 k-points) and 18 s (243 k-points) on 4 vCPUs (Intel Xeon).", "r²SCAN single point with band energies, 3 runs (6 atoms, 144 k-points): from 10 s (bands at 10 k-points) to 24 s (bands at 148 k-points) on 4 vCPUs (Intel Xeon), summing to 51 s.", "r²SCAN+SOC single point with band energies (6 atoms, 100 k-points, with a search for the band edges over many further k-points): 13 s on 16 vCPUs (Intel Xeon).", "Together these used 8.7 vCPU-minutes."]}}